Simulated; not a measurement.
{"formula": "Fr2LiCrCl6", "space_group": "P-3m1", "property": "refractive index and optical absorption", "method": {"name": "r²SCAN+U+rVV10 by independent particles, moved to HSE06's gap, without excitons, local fields, phonons or spin–orbit coupling", "program": "dft", "known_error": "We have no test on magnets, and in our tests on 54 other crystals with direct gaps over 1.2 eV, it missed the refractive index measured below the gap by 3% on average."}, "notes": ["In a magnet one shift for all transitions is crude, and those within an ion's own shell, which colour many such crystals, are missing.", "The onsets share the error of HSE06's gap. In our tests on 44 magnetic insulators of 3d metals, HSE06 missed the measured gap, mostly an edge of absorption, by 0.7 eV on average, and was usually too wide.", "The remaining notes are on the crystal's structure and ground state.", "Nearly all the compounds of Fr from which the hull is built are copies of like elements' compounds, so a missing competing phase is likelier than usual.", "In our tests on five chlorides and bromides, the gap in r²SCAN with a U was up to 1.5 eV too narrow.", "r²SCAN+U+rVV10 can choose the wrong magnetic order, or give one to a crystal that really has none."], "caution": "Some of these results are doubtful; see the notes after them.", "structure": {"cell": {"a": 7.225, "c": 6.005}, "sites": [["Fr", "2d", "1/3", "2/3", 0.2391], ["Li", "1a", 0, 0, 0], ["Cr", "1b", 0, 0, 0.5], ["Cl", "6i", 0.1532, 0.8468, 0.7309]], "relaxed_in": "r²SCAN+U+rVV10 (U = 1 eV on Cr)", "starting_structure": "a guess, made by putting other elements into another crystal's structure, with its cell estimated from like compounds, by learned potentials and a fit to DFT's volumes"}, "values": {"refractive_index_at_long_wavelengths": 1.78, "electronic_permittivity": 3.17, "refractive_index_at_589_nm": 1.81, "refractive_index_at_589_nm_by_polarisation": {"across c": 1.81, "along c": 1.82}, "birefringence_at_long_wavelengths": 0.007, "birefringence_at_589_nm": 0.008, "abbe_number": 33, "onset_of_direct_absorption_at_1_per_μm_eV": 4.41, "onset_above_band_gap_eV": 0.15, "onset_of_direct_absorption_at_10_per_μm_eV": 4.69, "direct_absorption_at_589_nm_per_μm": 0, "efficiency_of_an_ideal_solar_cell_0.5_μm_thick_by_direct_absorption_percent": 0.0}, "ground_state": {"method": "r²SCAN+U+rVV10", "program": "dft", "energy_above_hull_meV_per_atom": 0, "magnetic_order": "antiferromagnetic"}, "notes_on_the_results": {"notes": ["Every transition is moved up by 1.21 eV, which makes the least direct gap 4.32 eV, as in HSE06. The band gap in HSE06 is 4.26 eV, and without phonons nothing is absorbed between the two.", "The transition across r²SCAN+U+rVV10's least direct gap is forbidden or nearly so: its Kane energy 2|p|²/m is under 0.01 eV. The first transition at that point whose mean Kane energy is 1 eV or more lies 2.08 eV higher.", "The polarisations' onsets lie close together: their spread, from where one reaches 1 per μm to where all do, is 0.05 eV.", "Up to 11 eV, the mean ε₂, smoothed by 0.1 eV, has peaks of 1.5 at 4.9 eV, 4.5 at 6.5 eV and 2.2 at 8.0 eV.", "The order of its spins splits polarisations that the given structure makes alike, so the spread of the onsets is unsure, and the birefringence may owe something to that order."]}, "run_times": {"this_property": ["HSE06 single point with band energies (20 atoms, 12 k-points, bands at 2 k-points, spin-polarised): 35 s on 32 vCPUs (Intel Xeon).", "r²SCAN+U+rVV10 single point with independent-particle optics, 2 runs (20 atoms, 108 k-points, spin-polarised): 84 s (1 k-point for the optics, 52 empty bands) and 2.2 h (107 empty bands, k·p interpolation between the k-points) on 16 vCPUs (Intel Xeon).", "Together these used 36 vCPU-hours."]}}